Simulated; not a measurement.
{"series": "Fe adatoms at a close-packed step of metals' fcc (100) faces", "what_changes": "the substrate's metal", "about": "These values are gathered from the members' own records, and the series may have further members that aren't given here. A pair of members is compared in the methods that have both. The methods disagree on it if two put it in opposite orders, each by more than any stated margin, and it's otherwise too close to tell if one is within that margin. Signs are counted likewise. A percentage is null where the mean size is within the margin. Agreement between methods doesn't show that they're right.", "quantities": [{"quantity": "barrier for hopping along the step's foot, in eV", "methods_and_checks": ["Plane-wave PAW in the DFT code. Sites and paths were searched on a learned potential that was corrected to each member's first method, and were converged in every semilocal one, while any hybrid's values are single points. The steps lie only four to six rows apart, and wider terraces weren't tried. That, the slab's thinness and its k-mesh can each move a small value by a large part of itself. A barrier for hopping is the highest saddle on the lowest route that was found from the adatom's lowest site to a copy of it, less that site's energy. Against 5 measured barriers along steps, r²SCAN+rVV10's median error is 35% (0.27 eV), and against 10 measured Ehrlich–Schwoebel barriers it is 0.15 eV (120% of their mean size), with 0.68 eV the worst. PBEsol's are 39% and 136%, and RPBE's 30% and 98%. Always guessing the median measured value would err by 18% and 0.05 eV (44%), so both miss our marks. It was noticed afterwards that one measured descent probably counts from a trap at the step's brink. Counted so, r²SCAN+rVV10's median error falls to 0.10 eV (85%), which still misses. Real steps have kinks, at which descent can be easier."], "members": [{"member": "fcc Co(100)", "RPBE": 0.292, "r²SCAN+rVV10": 0.334}, {"member": "Ni(100)", "RPBE": 0.411, "r²SCAN+rVV10": 0.469}, {"member": "Cu(100)", "r²SCAN+rVV10": 0.316, "PBEsol": 0.401, "RPBE": 0.302}, {"member": "Rh(100)", "note": "Its own record lists a doubt.", "PBEsol": 0.73, "r²SCAN+rVV10": 0.666, "RPBE": 0.622}, {"member": "Pd(100)", "note": "Its own record lists a doubt.", "PBEsol": 0.748, "r²SCAN+rVV10": 0.722, "RPBE": 0.652}, {"member": "Ag(100)", "note": "Its own record lists a doubt, and the adatom is only metastable on the surface.", "r²SCAN+rVV10": 0.375, "PBEsol": 0.457, "RPBE": 0.327}, {"member": "Ir(100)", "r²SCAN+rVV10": 0.774, "PBEsol": 0.86, "RPBE": 0.735}, {"member": "Pt(100)", "note": "Its own record lists a doubt.", "r²SCAN+rVV10": 0.815, "PBEsol": 0.863, "RPBE": 0.75}, {"member": "Au(100)", "r²SCAN+rVV10": 0.536, "PBEsol": 0.66, "RPBE": 0.481}], "agreement": {"margin": 0.02, "r²SCAN+rVV10 against RPBE": {"on_each_member's_sign": {"agree": 9, "disagree": 0}, "on_each_pair's_order": {"agree": 34, "disagree": 0, "too_close_to_tell": 2}, "mean_difference": 0.0483, "mean_absolute_difference_as_percent_of_the_mean_size": 9.5, "mean_absolute_difference_in_changes_between_members_as_percent_of_their_mean_size": 8.6}, "PBEsol against RPBE": {"on_each_member's_sign": {"agree": 7, "disagree": 0}, "on_each_pair's_order": {"agree": 19, "disagree": 0, "too_close_to_tell": 2}, "mean_difference": 0.121, "mean_absolute_difference_as_percent_of_the_mean_size": 22.0, "mean_absolute_difference_in_changes_between_members_as_percent_of_their_mean_size": 14.1}}}, {"quantity": "Ehrlich–Schwoebel barrier, by a hop, in eV", "methods_and_checks": ["Plane-wave PAW in the DFT code. Sites and paths were searched on a learned potential that was corrected to each member's first method, and were converged in every semilocal one, while any hybrid's values are single points. The steps lie only four to six rows apart, and wider terraces weren't tried. That, the slab's thinness and its k-mesh can each move a small value by a large part of itself. An Ehrlich–Schwoebel barrier is the descent's saddle less that of the terrace's hop. Against 5 measured barriers along steps, r²SCAN+rVV10's median error is 35% (0.27 eV), and against 10 measured Ehrlich–Schwoebel barriers it is 0.15 eV (120% of their mean size), with 0.68 eV the worst. PBEsol's are 39% and 136%, and RPBE's 30% and 98%. Always guessing the median measured value would err by 18% and 0.05 eV (44%), so both miss our marks. It was noticed afterwards that one measured descent probably counts from a trap at the step's brink. Counted so, r²SCAN+rVV10's median error falls to 0.10 eV (85%), which still misses. Real steps have kinks, at which descent can be easier."], "members": [{"member": "fcc Co(100)", "RPBE": 0.466, "r²SCAN+rVV10": 0.366}, {"member": "Ni(100)", "RPBE": 0.41, "r²SCAN+rVV10": 0.734}, {"member": "Cu(100)", "r²SCAN+rVV10": 0.508, "PBEsol": 0.525, "RPBE": 0.375}, {"member": "Rh(100)", "note": "Its own record lists a doubt.", "PBEsol": 0.5, "r²SCAN+rVV10": 0.534, "RPBE": 0.407}, {"member": "Pd(100)", "note": "Its own record lists a doubt.", "PBEsol": 0.359, "r²SCAN+rVV10": 0.423, "RPBE": 0.316}, {"member": "Ag(100)", "note": "Its own record lists a doubt, and the adatom is only metastable on the surface.", "r²SCAN+rVV10": 0.324, "PBEsol": 0.335, "RPBE": 0.19}, {"member": "Ir(100)", "r²SCAN+rVV10": 0.408, "PBEsol": 0.382, "RPBE": 0.299}, {"member": "Pt(100)", "note": "Its own record lists a doubt.", "r²SCAN+rVV10": 0.209, "PBEsol": 0.193, "RPBE": 0.128}, {"member": "Au(100)", "r²SCAN+rVV10": 0.243, "PBEsol": 0.276, "RPBE": 0.166}], "agreement": {"margin": 0.02, "r²SCAN+rVV10 against RPBE": {"on_each_member's_sign": {"agree": 9, "disagree": 0}, "on_each_pair's_order": {"agree": 29, "disagree": 5, "too_close_to_tell": 2}, "mean_difference": 0.11, "mean_absolute_difference_as_percent_of_the_mean_size": 43.2, "mean_absolute_difference_in_changes_between_members_as_percent_of_their_mean_size": 76.8}, "PBEsol against RPBE": {"on_each_member's_sign": {"agree": 7, "disagree": 0}, "on_each_pair's_order": {"agree": 19, "disagree": 1, "too_close_to_tell": 1}, "mean_difference": 0.0984, "mean_absolute_difference_as_percent_of_the_mean_size": 36.6, "mean_absolute_difference_in_changes_between_members_as_percent_of_their_mean_size": 36.8}}}, {"quantity": "Ehrlich–Schwoebel barrier, by exchange, in eV", "methods_and_checks": ["Plane-wave PAW in the DFT code. Sites and paths were searched on a learned potential that was corrected to each member's first method, and were converged in every semilocal one, while any hybrid's values are single points. The steps lie only four to six rows apart, and wider terraces weren't tried. That, the slab's thinness and its k-mesh can each move a small value by a large part of itself. An Ehrlich–Schwoebel barrier is the descent's saddle less that of the terrace's hop. Against 5 measured barriers along steps, r²SCAN+rVV10's median error is 35% (0.27 eV), and against 10 measured Ehrlich–Schwoebel barriers it is 0.15 eV (120% of their mean size), with 0.68 eV the worst. PBEsol's are 39% and 136%, and RPBE's 30% and 98%. Always guessing the median measured value would err by 18% and 0.05 eV (44%), so both miss our marks. It was noticed afterwards that one measured descent probably counts from a trap at the step's brink. Counted so, r²SCAN+rVV10's median error falls to 0.10 eV (85%), which still misses. Real steps have kinks, at which descent can be easier."], "members": [{"member": "fcc Co(100)", "RPBE": 0.2, "r²SCAN+rVV10": 0.122}, {"member": "Ni(100)", "RPBE": 0.072, "r²SCAN+rVV10": 0.293}, {"member": "Cu(100)", "r²SCAN+rVV10": 0.081, "PBEsol": -0.115, "RPBE": -0.048}, {"member": "Rh(100)", "note": "Its own record lists a doubt.", "PBEsol": 0.266, "r²SCAN+rVV10": 0.26, "RPBE": 0.224}, {"member": "Pd(100)", "note": "Its own record lists a doubt.", "PBEsol": -0.595, "r²SCAN+rVV10": -0.608, "RPBE": -0.621}, {"member": "Ag(100)", "note": "Its own record lists a doubt, and the adatom is only metastable on the surface.", "r²SCAN+rVV10": -0.23, "PBEsol": -0.344, "RPBE": -0.315}, {"member": "Ir(100)", "r²SCAN+rVV10": 0.708, "PBEsol": 0.71, "RPBE": 0.636}, {"member": "Pt(100)", "note": "Its own record lists a doubt.", "r²SCAN+rVV10": -0.347, "PBEsol": -0.236, "RPBE": -0.368}, {"member": "Au(100)", "r²SCAN+rVV10": -0.625, "PBEsol": -0.746, "RPBE": -0.745}], "agreement": {"margin": 0.02, "r²SCAN+rVV10 against RPBE": {"on_each_member's_sign": {"agree": 8, "disagree": 1}, "on_each_pair's_order": {"agree": 33, "disagree": 2, "too_close_to_tell": 1}, "mean_difference": 0.0688, "mean_absolute_difference_as_percent_of_the_mean_size": 24.0, "mean_absolute_difference_in_changes_between_members_as_percent_of_their_mean_size": 18.7}, "PBEsol against RPBE": {"on_each_member's_sign": {"agree": 7, "disagree": 0}, "on_each_pair's_order": {"agree": 20, "disagree": 1}, "mean_difference": 0.0253, "mean_absolute_difference_as_percent_of_the_mean_size": 12.5, "mean_absolute_difference_in_changes_between_members_as_percent_of_their_mean_size": 13.7}}}, {"quantity": "energy at the step's foot, from the terrace, in eV", "methods_and_checks": ["Plane-wave PAW in the DFT code. Sites and paths were searched on a learned potential that was corrected to each member's first method, and were converged in every semilocal one, while any hybrid's values are single points. The steps lie only four to six rows apart, and wider terraces weren't tried. That, the slab's thinness and its k-mesh can each move a small value by a large part of itself. It is negative where the step's foot binds the adatom more strongly than the terrace does. It wasn't checked against measurements."], "members": [{"member": "fcc Co(100)", "RPBE": -0.352, "r²SCAN+rVV10": -0.748}, {"member": "Ni(100)", "RPBE": -0.359, "r²SCAN+rVV10": -0.372}, {"member": "Cu(100)", "r²SCAN+rVV10": -0.517, "PBEsol": -0.531, "RPBE": -0.418}, {"member": "Rh(100)", "note": "Its own record lists a doubt.", "PBEsol": -0.372, "r²SCAN+rVV10": -0.322, "RPBE": -0.286}, {"member": "Pd(100)", "note": "Its own record lists a doubt.", "PBEsol": -0.4, "r²SCAN+rVV10": -0.365, "RPBE": -0.315}, {"member": "Ag(100)", "note": "Its own record lists a doubt, and the adatom is only metastable on the surface.", "r²SCAN+rVV10": -0.388, "PBEsol": -0.381, "RPBE": -0.285}, {"member": "Ir(100)", "r²SCAN+rVV10": -0.223, "PBEsol": -0.274, "RPBE": -0.18}, {"member": "Pt(100)", "note": "Its own record lists a doubt.", "r²SCAN+rVV10": -0.192, "PBEsol": -0.192, "RPBE": -0.143}, {"member": "Au(100)", "r²SCAN+rVV10": -0.17, "PBEsol": -0.161, "RPBE": -0.069}], "agreement": {"margin": 0.02, "r²SCAN+rVV10 against RPBE": {"on_each_member's_sign": {"agree": 9, "disagree": 0}, "on_each_pair's_order": {"agree": 30, "disagree": 2, "too_close_to_tell": 4}, "mean_difference": -0.0989, "mean_absolute_difference_as_percent_of_the_mean_size": 37.0, "mean_absolute_difference_in_changes_between_members_as_percent_of_their_mean_size": 78.5}, "PBEsol against RPBE": {"on_each_member's_sign": {"agree": 7, "disagree": 0}, "on_each_pair's_order": {"agree": 19, "disagree": 0, "too_close_to_tell": 2}, "mean_difference": -0.0879, "mean_absolute_difference_as_percent_of_the_mean_size": 36.3, "mean_absolute_difference_in_changes_between_members_as_percent_of_their_mean_size": 14.8}}}, {"quantity": "adsorption energy at the step's foot, in eV", "methods_and_checks": ["Plane-wave PAW in the DFT code. Sites and paths were searched on a learned potential that was corrected to each member's first method, and were converged in every semilocal one, while any hybrid's values are single points. The steps lie only four to six rows apart, and wider terraces weren't tried. That, the slab's thinness and its k-mesh can each move a small value by a large part of itself. An adsorption energy is from the clean slab and the free atom, and is negative where the atom binds. Against 26 measured adsorption energies of metal atoms, nearly all on metals, r²SCAN+rVV10's median error is 26% (0.53 eV; always guessing the measured median gives 15%), and it binds too strongly in 21. That misses our mark of 10%."], "members": [{"member": "fcc Co(100)", "RPBE": -4.087, "r²SCAN+rVV10": -4.764}, {"member": "Ni(100)", "RPBE": -4.227, "r²SCAN+rVV10": -4.903}, {"member": "Cu(100)", "r²SCAN+rVV10": -3.703, "PBEsol": -4.104, "RPBE": -2.934}, {"member": "Rh(100)", "note": "Its own record lists a doubt.", "PBEsol": -5.752, "r²SCAN+rVV10": -5.311, "RPBE": -4.465}, {"member": "Pd(100)", "note": "Its own record lists a doubt.", "PBEsol": -5.581, "r²SCAN+rVV10": -5.188, "RPBE": -4.326}, {"member": "Ag(100)", "note": "Its own record lists a doubt, and the adatom is only metastable on the surface.", "r²SCAN+rVV10": -3.035, "PBEsol": -3.389, "RPBE": -2.261}, {"member": "Ir(100)", "r²SCAN+rVV10": -5.773, "PBEsol": -6.157, "RPBE": -4.862}, {"member": "Pt(100)", "note": "Its own record lists a doubt.", "r²SCAN+rVV10": -5.705, "PBEsol": -5.971, "RPBE": -4.723}, {"member": "Au(100)", "r²SCAN+rVV10": -3.893, "PBEsol": -4.244, "RPBE": -3.065}], "agreement": {"margin": 0.02, "all methods": {"on_each_member's_sign": {"agree": 9, "disagree": 0}, "on_each_pair's_order": {"agree": 36, "disagree": 0}}, "r²SCAN+rVV10 against RPBE": {"on_each_member's_sign": {"agree": 9, "disagree": 0}, "on_each_pair's_order": {"agree": 36, "disagree": 0}, "mean_difference": -0.814, "mean_absolute_difference_as_percent_of_the_mean_size": 21.0, "mean_absolute_difference_in_changes_between_members_as_percent_of_their_mean_size": 11.6}, "PBEsol against RPBE": {"on_each_member's_sign": {"agree": 7, "disagree": 0}, "on_each_pair's_order": {"agree": 21, "disagree": 0}, "mean_difference": -1.22, "mean_absolute_difference_as_percent_of_the_mean_size": 32.1, "mean_absolute_difference_in_changes_between_members_as_percent_of_their_mean_size": 6.3}}}]}